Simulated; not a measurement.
{"step": "RuH2(PF3)* → RuH2* + PF3*", "face": "RuAl(110)", "about": "Part of a network of reactions for the thermal atomic layer deposition of RuAl on itself. The slab was cut from the crystal at rev-vdW-DF2's lattice (a = 2.993 Å), and is 6.3 Å thick, with its lowest 50% of atoms held and Al and Ru outermost. In rev-vdW-DF2 its surface energy is 42% above that of the lowest face that was tried, (100), at chemical potentials midway between those of the film's equilibria with its two neighbouring solids. In rev-vdW-DF2's tests of this slab with Cl, CO and an adatom, a finer k-mesh than the energies' moved an energy of adsorption by up to 0.007 eV (0.4%), a wider cell (where the site was the same) by 0.01 eV (0.6%), and more held layers by 0.05 eV (2.7%), where the percentages are of those energies' mean size. The clean slab has no moment in rev-vdW-DF2, but r²SCAN+rVV10 has a magnetic state that is 1 meV an atom lower, which isn't used.", "method": "Plane-wave PAW DFT in our DFT code. rev-vdW-DF2 made the structures and vibrations, from starts that learned potentials proposed, and r²SCAN+rVV10, optB88-vdW and RPBE are single points on those structures. optB88-vdW is close kin to rev-vdW-DF2, so their agreement shows little, and RPBE has no dispersion, so it binds large fragments too weakly. A star marks what is adsorbed. Each fragment is alone in its cell on a clean face, where a film that grows is crowded and rough. Energies are electronic, with no zero-point energy unless they say so. The slab is Al32Ru32, with its lowest 32 atoms held, in a cell of 1.01 nm² by 22.5 Å, with a dipole correction. Its k-mesh is 2×2 shifted for structures and 3×3 for energies, which are extrapolated from a Gaussian smearing of 0.2 eV. Each energy had a search for lower electronic states. rev-vdW-DF2's also tested for a magnet, and the other methods have spin only where it found one. Wavenumbers are with the slab held still, so by the reduced mass the stretch of a bond to one of its atoms is too low, by up to about half where that atom is much the lighter. Reactants and products are each at their lowest found, and apart, from runs that aren't among those timed here. Atoms count as bonded within 1.22 times the sum of their covalent radii plus 0.1 Å, and hollows of different stacking aren't told apart.", "search": "The learned potential PET-MAD began 36 scans and 80 guesses with the bonds half made, and refined the lowest, which it also tried at 24 other places. Another learned potential climbed from 32 copies of the lowest tops. DFT tried 3 of the lowest paths, and a lower one may exist. Moves between sites and conformers are taken to be faster than the step. One calculator jumped between all these structures, which is the likely cause of any warning on its trajectory's energy.", "known_errors": ["Against 15 barriers of small molecules on Ru, Rh, Ir and NiAl, derived from measurements (three are those of functionals that match molecular beams, one of them RPBE), the mean absolute error was 0.41 eV (46% of the mean size) in rev-vdW-DF2, 0.50 (55%) in r²SCAN+rVV10, 0.35 (39%) in optB88-vdW and 0.16 (18%) in RPBE. On average rev-vdW-DF2 put the 7 from the gas 0.56 eV (77%) too low, the 5 splittings on the surface 0.29 eV (31%) too low and the 3 recombinations 0.28 eV (22%) too high. In rev-vdW-DF2, 29 differences between them of over 0.2 eV (0.87 on average) were 58% off, and 86% had the right sign. So rev-vdW-DF2 missed our pass mark (0.2 eV and 25%, with differences under 50% off and 85% right in sign). RPBE met it. Trends between faces are barely tested. No measured case had a halogen, a precursor or a large ligand, or was on Mo or a silicide.", "In all 26 whole reactions that were checked against tabulated enthalpies (of metal halides, carbonyls and RuO₄), all four methods put the way from the gaseous precursor to the film too far uphill, by a mean 1.6 to 1.9 eV a molecule (47% to 57% of the mean size). Their spread doesn't show this error, and how it's shared among the steps is unknown.", "A random 162 steps were searched again on PET-MAD alone, about three times as hard and from another seed. In rev-vdW-DF2 its top was over 0.1 eV lower (about 14% of a typical barrier) in 24, and that much higher in 11. Only 10 of the lower ones were converged saddles that lead to the products, and those were at most 0.5 eV lower.", "As a test of the program alone, VASP made r²SCAN+rVV10 single points on the same structures for 1099 steps of smaller fragments without spin. Its barriers differed from our DFT code's by a mean 0.004 eV (0.6% of their mean size), and by at most 0.03."], "outcome": "The top is a saddle that was converged on DFT's forces, with a negative curvature along its mode. DFT relaxations from its two sides gave the structures before and after it. Those could stop at 0.05 eV/Å, so either may be a shelf and no true minimum.", "top_above_the_reactants_eV": {"rev-vdW-DF2": 0.12, "r²SCAN+rVV10": 0.19, "optB88-vdW": 0.12, "RPBE": 0.06, "range": "0.13 eV, 106% of their mean size (0.07 eV without RPBE)"}, "reaction_energy_eV": {"rev-vdW-DF2": -0.08, "r²SCAN+rVV10": 0.06, "optB88-vdW": -0.05, "RPBE": -0.07, "range": "0.14 eV, of values near zero (0.14 eV without RPBE)", "signs": "differ"}, "rates": {"about": "By transition-state theory, at kT/h over the highest in free energy of the top and the two sides, with no tunnelling, diffusion or count of equivalent paths. Where two fragments meet, a constant is per site, and is to be multiplied by both coverages. The adsorbate's atoms vibrate harmonically on a rigid slab, with imaginary modes and those under 50 cm⁻¹ raised to that, which understates the entropy of what is loosely bound.", "°C": [200, 300, 400], "forward": {"rev-vdW-DF2_zero_point_change_to_the_top_eV": -0.04, "rev-vdW-DF2_prefactor_over_the_top_at_300_°C_per_s": "6.1e+12", "log10_rate_constant_per_s": {"rev-vdW-DF2": [11.9, 12.1, 12.2], "r²SCAN+rVV10": [11.2, 11.5, 11.7], "optB88-vdW": [11.9, 12.1, 12.2], "RPBE": [12.5, 12.6, 12.7], "range": [1.3, 1.1, 1.0], "range_without_RPBE": [0.7, 0.6, 0.5]}}, "backward": {"rev-vdW-DF2_zero_point_change_to_the_top_eV": -0.02, "rev-vdW-DF2_prefactor_over_the_top_at_300_°C_per_s": "2.5e+12", "log10_rate_constant_per_s": {"rev-vdW-DF2": [10.5, 10.8, 11.1], "r²SCAN+rVV10": [11.2, 11.4, 11.6], "optB88-vdW": [10.7, 11.0, 11.3], "RPBE": [11.2, 11.4, 11.6], "range": [0.7, 0.6, 0.5], "range_without_RPBE": [0.7, 0.6, 0.5]}}}, "in_rev-vdW-DF2": {"apart": {"RuH2(PF3)*": "Ru to 1 Al and 2 Ru; P to 1 Ru; H to 1 Ru (×2)", "RuH2*": "Ru to 2 Al and 2 Ru; H to 1 Ru (×2)", "PF3*": "P to 1 Ru"}, "along_the_path": {"before": {"eV_against_the_top_on_the_structures_mesh": -0.11, "parting_Ru1–F2_Å": 2.32, "bonded": "Ru to 1 Al and 2 Ru; P to 1 Ru; H to 1 Ru (×2)"}, "top": {"eV_against_the_top_on_the_structures_mesh": 0.0, "parting_Ru1–F2_Å": 2.88, "bonded": "Ru to 1 Al and 2 Ru; P to 1 Ru; H to 1 Ru (×2)"}, "after": {"eV_against_the_top_on_the_structures_mesh": -0.28, "parting_Ru1–F2_Å": 3.57, "bonded": "Ru to 2 Al and 2 Ru; P to 1 Ru; H to 1 Ru (×2)"}}, "at_the_top": {"bonds_to_the_slab_Å": {"Ru1–Ru(s)": [2.44, 2.47], "Ru1–Al(s)": [2.46], "P3–Ru(s)": [2.18], "H6–Ru(s)": [1.76], "H7–Ru(s)": [1.77]}, "own_bonds_Å": {"F2–P3": 1.62, "P3–F4": 1.59, "P3–F5": 1.59, "Ru1–H6": 1.81, "Ru1–H7": 1.81}, "bader_charge_e": -0.83, "bader_charges_e": {"Ru1": -0.2, "F2": -0.81, "P3": 2.24, "F4": -0.81, "F5": -0.81, "H6": -0.22, "H7": -0.22}, "work_function_eV": {"clean": 4.91, "with_it": 5.03}, "d_band_centre_of_the_bonded_atoms_when_clean_eV": -0.83, "moment_of_the_cell_μB": 1.03, "largest_move_of_a_slab_atom_Å": 0.16, "wavenumbers_cm-1": "16 24 42 68 114 163 196 200 210 273 292 348 349 490 698 776 782 791 880 1410 1420", "structure_Å": "Ru1 0.00 0.00 1.84; F2 -0.95 2.41 3.08; P3 -2.06 3.29 2.29; F4 -1.83 4.61 3.15; F5 -3.29 2.74 3.13; H6 1.48 1.05 1.79; H7 -0.47 -1.75 1.81; Al(s) -1.34 0.98 0.03; Ru(s) 1.40 0.94 0.03; Ru(s) -0.39 -1.62 0.05; Ru(s) -2.14 3.38 0.11"}}, "doubts": ["Some of these results are doubtful; see the notes after them."], "notes_on_the_results": {"doubts": ["RuH2(PF3)* has a ligand that touches its Ru only by another atom than the usual P, which is 3.53 Å away.", "RuH2* has a moment, but r²SCAN+rVV10 would make the whole slab a magnet. So that method ran without spin, and its energy includes rev-vdW-DF2's change with spin, of -0.00 eV.", "On a rigid slab the saddle has no imaginary mode, so its lowest one is left out of the rates.", "The top has a moment, but r²SCAN+rVV10 would make the whole slab a magnet. So that method ran without spin, and its energy includes rev-vdW-DF2's change with spin, of -0.01 eV."]}, "run_times": ["a search for a fragment's poses with the learned potential PET-MAD (71 atoms): 587 s on 16 vCPUs (AMD EPYC).", "a search for a step's saddles with the learned potential PET-MAD (71 atoms): 2,450 s on 16 vCPUs (AMD EPYC).", "rev-vdW-DF2 search for a saddle and its ends in our DFT code, with the learned potential PET-MAD choosing the steps, 2 runs (71 atoms): 721 to 803 s each on 16 vCPUs (AMD EPYC, Intel Xeon).", "rev-vdW-DF2 relaxation of a slab in our DFT code (64 atoms): 22 s on 16 vCPUs (AMD EPYC).", "rev-vdW-DF2 single point on a slab in our DFT code, with a search for lower electronic states, 4 runs (64 to 71 atoms): 40 to 566 s each on 16 vCPUs (AMD EPYC, Intel Xeon).", "r²SCAN+rVV10 single point on a slab in our DFT code, with a search for lower electronic states, 2 runs (64 to 71 atoms): 60 to 323 s each on 16 vCPUs (AMD EPYC, Intel Xeon).", "optB88-vdW single point on a slab in our DFT code, with a search for lower electronic states, 2 runs (64 to 71 atoms): 61 to 396 s each on 16 vCPUs (Intel Xeon).", "RPBE single point on a slab in our DFT code, with a search for lower electronic states, 2 runs (64 to 71 atoms): 22 to 155 s each on 16 vCPUs (AMD EPYC, Intel Xeon).", "searches for saddles and their ends with a learned potential, and not DFT (71 atoms): 21 s on one shared H100.", "rev-vdW-DF2 force constants of an adsorbate by finite differences in our DFT code, 2 runs (71 atoms): 314 to 1,340 s each on 16 vCPUs (AMD EPYC, Intel Xeon)."]}